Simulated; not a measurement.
{"material": "amorphous Zr₅₃Ta₄₀Lu₇ oxide", "nominal_atomic_percent": {"Lu": 2.21, "O": 68.4, "Ta": 12.64, "Zr": 16.75}, "how_its_cells_were_made": "The learned potential PET-MAD-S 1.6 cooled 6 melts of about 99 atoms (starting temperature 4200 to 4500 K) at 92 to 98 K/ps, with its pressure corrected to DFT's, to 45% of their starting temperature, and then to 300 K in a few ps. VASP, in r²SCAN+rVV10 without spin, then relaxed each glass's atoms and volume at 0 K. Springs kept the hot anions from pairing. So fast a quench leaves more disorder than a real glass has, and the composition may really crystallise or unmix.", "cell": "Number 6 of 6. One cell's values scatter about the glass's.", "atoms_in_the_cell": {"Lu": 2, "O": 67, "Ta": 12, "Zr": 17}, "structure": {"method": "A learned potential's quench, last relaxed in r²SCAN+rVV10 by our DFT code.", "cubic_cell_side_angstrom": 11.17, "positions_angstrom": {"Lu": [[2.66, 0.08, 9.93], [8.05, 1.4, 5.54]], "O": [[6.15, 10.82, 0.55], [5.88, 0.76, 5.77], [5.02, 3.18, 4.37], [8.03, 1.58, 10.01], [3.74, 7.51, 4.59], [6.2, 2.33, 0.79], [2.92, 4.63, 5.14], [5.5, 8.24, 0.99], [10.71, 1.99, 1.97], [8.85, 4.32, 2.54], [2.42, 0.89, 0.91], [7.11, 5.22, 4.52], [2.13, 4.58, 9.29], [7.0, 2.91, 6.75], [6.9, 9.15, 6.28], [5.92, 6.81, 3.08], [5.83, 4.37, 2.42], [3.62, 5.78, 2.72], [2.74, 6.75, 7.19], [3.26, 10.38, 4.84], [9.28, 5.47, 6.4], [2.43, 3.56, 2.59], [0.91, 1.3, 10.08], [2.71, 0.19, 7.75], [7.54, 2.15, 3.49], [7.46, 5.98, 8.22], [4.58, 1.5, 9.79], [8.44, 8.2, 9.08], [9.95, 10.98, 0.37], [0.92, 3.41, 6.28], [3.12, 9.43, 2.0], [9.63, 4.6, 8.76], [8.27, 10.43, 2.68], [5.25, 4.9, 6.31], [1.31, 9.23, 6.17], [7.35, 5.76, 0.59], [3.09, 1.96, 5.67], [10.58, 6.94, 9.83], [0.18, 3.84, 3.86], [1.62, 1.26, 3.93], [5.57, 9.37, 3.45], [1.29, 9.57, 10.54], [4.31, 9.13, 6.89], [9.72, 1.1, 4.06], [7.88, 8.91, 0.25], [5.89, 4.03, 9.33], [0.31, 0.38, 6.19], [5.68, 7.57, 9.47], [8.4, 7.31, 2.67], [10.02, 2.2, 7.88], [9.81, 8.39, 6.89], [1.04, 4.86, 0.67], [9.69, 10.49, 9.0], [4.32, 5.38, 10.98], [10.75, 8.31, 1.09], [10.38, 9.6, 4.15], [0.9, 10.28, 2.26], [3.66, 3.33, 7.74], [2.46, 7.16, 1.05], [8.95, 10.87, 6.41], [4.65, 1.08, 2.84], [9.32, 3.2, 5.4], [0.36, 5.41, 7.67], [4.07, 9.71, 10.24], [10.69, 3.2, 10.63], [6.62, 10.5, 9.17], [3.02, 3.28, 0.29]], "Ta": [[10.55, 9.86, 5.9], [1.91, 3.17, 4.34], [5.92, 2.46, 2.67], [5.76, 9.16, 10.45], [2.89, 5.1, 1.11], [9.78, 2.93, 3.43], [2.94, 8.23, 6.13], [1.36, 8.82, 1.03], [7.51, 5.69, 2.48], [2.17, 0.32, 6.03], [6.33, 1.06, 10.55], [10.32, 3.84, 7.02]], "Zr": [[2.26, 4.79, 7.2], [9.45, 6.69, 8.11], [4.97, 5.27, 4.27], [10.15, 11.01, 2.46], [8.01, 9.7, 7.84], [1.07, 2.51, 0.62], [4.03, 3.55, 9.73], [9.7, 9.07, 10.62], [0.16, 5.02, 9.91], [4.98, 2.68, 6.31], [5.43, 10.01, 5.34], [4.2, 7.81, 2.48], [6.36, 5.79, 10.04], [2.85, 0.15, 2.68], [7.28, 4.88, 6.5], [7.23, 8.9, 2.2], [10.03, 1.23, 9.74]]}}, "density": {"method": "The volume that VASP's r²SCAN+rVV10 gave after the learned potential's quench.", "known_error": "It was 4% from the measured density (root mean square) in 45 oxide glasses and dense films.", "g_per_cm3": 6.13}, "thermal_conductivity": {"method": "Calculated by the harmonic theory of Allen and Feldman, in r²SCAN+rVV10 without spin, by our plane-wave PAW DFT code. That relaxed the cell's atoms again at its volume, to 0.003 eV/Å, and found its force constants by perturbation theory, at 500 eV and Γ. They were interpolated to 4×4×4 wavevectors, with the long-ranged forces of the Born charges. A mode's diffusivity sums its couplings to the others by the heat flux, and we gave that sum's delta function a Gaussian's standard deviation of 1.1 meV, which is four spacings of the lower half of the modes. The modes have Bose–Einstein statistics, and the structure is frozen at every temperature. Anharmonicity, the long free paths of sound waves, any electrons' heat and a film's interfaces are left out.", "known_error": "It usually reads low, and it failed its check on films. For about 55 bulk oxide glasses at room temperature, it gave a median 0.8 of the measured value, and 0.65 to 1.1 for eight in ten. About a quarter of those were measured as diffusivities, which we multiplied by our own heat capacities. For 19 oxide and nitride films the median was 0.8 too, but that range was 0.5 to 1.6, and it predicted the changes between one laboratory's films no better than assuming none. In–Zn and In–Ga–Zn oxides read 0.45 to 0.75, and no oxide of Hf or Zr could be checked. Other temperatures are nearly unchecked, and the cold values can be much lower still, as Si₃N₄'s was at 100 K.", "at_300_k_w_per_m_k": 0.724, "along_x_y_and_z_at_300_k_w_per_m_k": [0.753, 0.703, 0.716], "by_temperature_w_per_m_k": {"100 K": 0.363, "150 K": 0.498, "200 K": 0.597, "250 K": 0.67, "300 K": 0.724, "400 K": 0.793, "500 K": 0.832, "600 K": 0.857}}, "dielectric_response": {"method": "Perturbation theory in r²SCAN+rVV10 by our DFT code, on a shifted 2×2×2 mesh, with the ions' part from the harmonic modes at Γ. One soft mode can dominate that part in a cell.", "known_error": "These weren't themselves checked against measurements. In 356 oxide cells both constants were a median 2% above those of a method in VASP, whose static constant erred by about 25% against measured oxides. That one was 1.6 to 1.8 times too high for five of nine films with much La or Zr, and only 0.4 to 0.6 of the four highest measured constants, those of Nb₂O₅, SrTa₂O₆, LaLuO₃ and a bismuth borate.", "electronic_dielectric_constant": 4.1, "static_dielectric_constant": 17.5, "mean_born_charges_e": {"Lu": 4.07, "O": -2.41, "Ta": 5.56, "Zr": 5.1}}, "run_times": ["r²SCAN+rVV10 relaxation, perturbation theory with a field and Allen–Feldman sums in our DFT code (98 atoms): 619 s on 16 vCPUs (AMD EPYC)."]}